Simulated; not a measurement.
{"formula": "AgCdGaTe3", "space_group": "Cm", "property": "surface energy and band edges", "of": {"face": "(0 0 1)", "terminations": ["Te, with Cd at 0.41 Å beneath it as cut", "Ag, with Te at 0.68 Å beneath it as cut"]}, "method": {"name": "r²SCAN+rVV10 on a slab, with HSE06 for the band edges that are marked so", "program": "dft", "known_error": "We haven't tested such a face's values against measurement."}, "notes": ["The surface stress is rough: in our test on one face of a metal, it went from 0.8 to 1.9 N/m with the mesh and the thickness.", "The cut breaks 6.1 Ag–Te (2.75 Å) and 3.0 Cd–Te (2.85 Å) bonds per nm², for the two new faces together.", "The slab's two sides differ, so its energy and stress are their means, and any pair of numbers is in the order of the terminations.", "The slab is bare and stoichiometric. A learned potential (PET-OMat) chose its cut and starting positions, from which r²SCAN+rVV10 relaxed it, with its middle held. A reconstruction may have been missed.", "The remaining notes are on the crystal's structure and ground state.", "The ground state's two gaps alone don't show whether spin–orbit coupling has inverted the bands.", "r²SCAN+rVV10 puts Cu's and Ag's filled d levels too high, so such a compound's gap is typically 0.6 to 1.1 eV too narrow, and can close.", "With spin–orbit coupling a gap in r²SCAN+rVV10 is usually too narrow, unless the bands are inverted, so it needn't be nearer the real one than the gap without."], "caution": "Some of these results are doubtful; see the notes after them.", "structure": {"cell": {"a": 14.825, "b": 4.427, "c": 6.43, "beta": 115.76}, "sites": [["Ag", "2a", 0, 0, 0], ["Cd", "2a", 0.3273, 0, 0.3238], ["Ga", "2a", 0.6592, 0, 0.6402], ["Te", "2a", 0.1593, 0, 0.8831], ["Te", "2a", 0.5006, 0, 0.2534], ["Te", "2a", 0.8247, 0, 0.59]], "relaxed_in": "r²SCAN+rVV10", "starting_structure": "a calculated one, made by putting other elements into a structure from the Materials Project or the Crystallography Open Database and relaxing it with the learned potential PET-OMat", "slab": {"atoms": 24, "thickness_A": 23.2, "surface_cell": {"a": 4.43, "b": 7.74, "gamma": 73.4}}}, "values": {"mean_surface_energy_J_per_m2": 0.48, "ionisation_energy_eV": null, "electron_affinity_eV": null, "mean_tensile_surface_stress_averaged_over_directions_N_per_m": 0.0, "outer_atoms_move_out_from_slab_middle_A": [{"Te": 0.15}, {"Ag": -0.98}]}, "ground_state": {"method": "r²SCAN+rVV10", "program": "dft", "energy_above_hull_meV_per_atom": 22, "magnetic_order": "none"}, "notes_on_the_results": {"notes": ["Once relaxed, the slab seems to have an electric field inside, which tilts its levels from one face to the other. So its levels are unreliable, and aren't given as values.", "Relaxing moves Ag atoms by up to 1.1 Å, so the values are of a face that has rearranged, and may no longer end as it was cut.", "The slab has next to no gap, because its faces have states of their own or charge passes between them. Moments or a larger reconstruction could open a gap and lower the energy.", "The values leave out spin–orbit coupling, which takes the crystal's gap from 0.30 to 0.20 eV, and can move both band edges. If it inverts the bands, the real face may have states that cross the gap.", "Another cut of this face, which the learned potential puts about as low or lower, wasn't calculated to the end or failed a check."]}, "run_times": {"this_property": ["The learned potential PET-OMat, first guess at the structure, which DFT may not use (6 atoms): 9 s on 4 vCPUs (Intel Xeon).", "The learned potential PET-OMat, screening and relaxations of candidate slabs, 4 runs (at most 128 atoms): from 34 s (1 face) to 4.3 min (15 faces) on 16 vCPUs, summing to 6.8 min.", "r²SCAN+rVV10 relaxation in a fixed cell (30 atoms, 8 k-points, cell with vacuum, 6 steps): 3.4 min on 4 vCPUs (Intel Xeon 6975P-C).", "r²SCAN+rVV10 single point, 4 runs: from 22 s (6 atoms, 240 k-points) to 9.5 min (6 atoms, 1,170 k-points) on 4 vCPUs, summing to 11 min.", "r²SCAN+rVV10 relaxation in a fixed cell, 4 runs (cell with vacuum): from 24 s (18 atoms, 15 k-points, 5 steps) to 96 s (48 atoms, 8 k-points, 6 steps) on 16 vCPUs (AMD EPYC), summing to 3.8 min.", "r²SCAN+rVV10 single point, 14 runs: from 13 s (12 atoms, 96 k-points) to 3.1 min (48 atoms, 49 k-points, cell with vacuum) on 16 vCPUs (AMD EPYC), summing to 15 min.", "r²SCAN+rVV10 single point, 3 runs: from 25 s (6 atoms, 168 k-points) to 37 s (18 atoms, 15 k-points, cell with vacuum) on 4 vCPUs (AMD EPYC), summing to 93 s.", "r²SCAN+rVV10 single point with band energies, 2 runs (cell with vacuum): 2.2 min (48 atoms, 15 k-points, bands at 17 k-points) and 2.7 min (24 atoms, 91 k-points, bands at 32 k-points) on 16 vCPUs (AMD EPYC).", "r²SCAN+rVV10 single point with band energies, 2 runs (6 atoms, bands at 1 k-point): 9 s (72 k-points) and 16 s (135 k-points) on 4 vCPUs (AMD EPYC).", "HSE06 single point with band energies, 2 runs (6 atoms, 72 k-points): 18 s (bands at 1 k-point) and 24 s (bands at 5 k-points) on 16 vCPUs (AMD EPYC).", "HSE06 single point (6 atoms, 72 k-points): 50 s on 16 vCPUs (Intel Xeon).", "HSE06 single point, 2 runs (cell with vacuum): 83 s (18 atoms, 15 k-points) and 2.9 min (30 atoms, 6 k-points) on 16 vCPUs (AMD EPYC).", "Together these used 11 vCPU-hours.", "These runs were for 5 cuts of its faces together."]}}